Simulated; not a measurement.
{"formula": "La2Zr2O7", "space_group": "Fd-3m", "property": "band gap under pressure", "method": {"name": "r²SCAN, from cells of slightly less and more volume with the shape and atoms relaxed, at 0 K", "program": "dft", "known_error": "In our tests of r²SCAN on nine mostly stiff crystals without moments, the gap's dE/d ln V was on average 1.0 eV from the measured one and its dE/dP 7 meV per GPa, though a soft crystal's error per GPa can be many times that."}, "notes": ["The remaining notes are on the crystal's structure and ground state.", "The gap in r²SCAN is typically 20 to 30% too narrow, by our tests."], "caution": "Some of these results are doubtful; see the notes after them.", "values": {"gap_slope_with_pressure_meV_per_GPa": -2.8, "gap_slope_with_log_volume_eV": 0.48, "least_direct_gap_slope_with_log_volume_eV": 0.48, "hydrostatic_bulk_modulus_GPa": 170}, "structure": {"origin_choice": 2, "cell": {"a": 10.814}, "sites": [["La", "16c", 0, 0, 0], ["Zr", "16d", 0.5, 0.5, 0.5], ["O", "8a", 0.125, 0.125, 0.125], ["O", "48f", 0.4184, 0.125, 0.125]], "relaxed_in": "r²SCAN", "starting_structure": "a measured one from the Crystallography Open Database"}, "measured": ["The measured bulk modulus is 168 GPa, from a fit below 5.5 GPa, at room temperature, by x-ray diffraction under pressure, on a powder (Niu et al., 2019).", "Crystals usually soften as they warm, so a modulus that is measured at room temperature tends to lie below the true one at 0 K."], "ground_state": {"method": "r²SCAN", "program": "dft", "energy_above_hull_meV_per_atom": 0, "band_gap_eV": 4.56, "magnetic_order": "none"}, "notes_on_the_results": {"notes": ["With 2% less and more volume (steps of 0.02 in ln V), and the shape and atoms relaxed, the pressure changes by +3.54 and −3.26 GPa, which is a bulk modulus of 170 GPa.", "The r²SCAN gap changes by −12 meV when squeezed and by +7 meV when stretched, so dE/d ln V is 0.48 eV and dE/dP is −2.8 meV per GPa. The two sides differ, so that slope is rough.", "The gap stays direct, so the least direct gap has nearly the same slope.", "A slope of under 1 eV in the volume is within the method's error, so even its sign is unsure.", "The remaining notes are on the crystal's structure and ground state.", "Learned potentials relaxed some other structures of this formula and put them higher, and DFT didn't calculate them, so one may still be lower."]}, "run_times": {"this_property": ["r²SCAN relaxation in a fixed cell, 3 runs (22 atoms, 5×5×5 k-mesh): from 9 s to 14 s (both of those: 3 steps) on 16 vCPUs (AMD EPYC), summing to 35 s.", "r²SCAN single point with band energies, 3 runs (22 atoms, 3×3×3 k-mesh, bands at 8 k-points): 5 s each on 4 vCPUs (AMD EPYC), summing to 15 s.", "Together these used 10 vCPU-minutes."]}}